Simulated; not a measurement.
{"formula": "Ba3Pt7Sn2", "space_group": "R-3m", "property": "Mössbauer parameters", "of": {"nucleus": "119Sn"}, "method": {"name": "r²SCAN", "program": "dft", "known_error": "In our tests its isomer shifts missed 27 measured ones by 0.12 mm/s on average, and its splittings were typically a quarter off, and too large for tin(II)."}, "notes": ["The parameters are for atoms at rest. Velocities are for the γ ray of 23.87 keV. The splitting has the sign of eQVzz, for the excited level's tabulated quadrupole moment Q of −132 mb (Stone, IAEA, INDC(NDS)-0833, 2021).", "The isomer shift is against CaSnO₃ or SnO₂, from the density at the nucleus by a straight line that is fitted to the measured shifts of 27 sites. How well it ranks similar crystals hasn't been tested.", "Spin–orbit coupling is left out, which can move the gradients at and beside Pt and Sn. In our tests it moved some heavy elements' by next to nothing, and Bi's in Bi₂Se₃ by over half."], "values": {"sites": {"Sn": {"isomer_shift_mm_per_s": 1.66, "quadrupole_splitting_mm_per_s": 0.93, "Vzz_1e21_V_per_m2": -11.2, "asymmetry": 0, "Vzz_axis": "along c"}}}, "structure": {"cell": {"a": 5.86, "c": 26.443}, "sites": [["Ba", "3a", 0, 0, 0], ["Ba", "6c", 0, 0, 0.1424], ["Pt", "3b", 0, 0, 0.5], ["Pt", "18h", 0.1607, 0.8393, 0.4131], ["Sn", "6c", 0, 0, 0.3293]], "relaxed_in": "r²SCAN", "starting_structure": "a calculated one from the Alexandria database"}, "ground_state": {"method": "r²SCAN", "program": "dft", "energy_above_hull_meV_per_atom": 75, "magnetic_order": "none"}, "notes_on_the_results": {"notes": ["By Löwdin's projections, Sn's valence shell holds 1.34 s and 2.69 p electrons, of which the p orbital along the axis of Vzz holds 1.00 electrons, and the two across it 0.85 each on average. These counts move charge from anions to cations, so they compare only between sites with like neighbours, and to about 0.03 electron. In our tests an imbalance of under 0.2 electron followed the gradient poorly. In a few test crystals an s electron was worth about +3.6 mm/s of shift, and a p electron −0.4."]}, "run_times": {"this_property": ["r²SCAN single point with electric field gradients (12 atoms, 864 k-points): 16 s on 16 vCPUs (AMD EPYC).", "r²SCAN single point with electric field gradients (12 atoms, 392 k-points): 45 s on 4 vCPUs (Intel Xeon).", "r²SCAN single point (12 atoms, 392 k-points): 58 s on 4 vCPUs (Intel Xeon).", "Together these used 11 vCPU-minutes."]}}